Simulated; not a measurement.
{"formula": "LuRhO3", "space_group": "Pnma", "property": "electronic permittivity and Born charges", "method": {"name": "HSE06 perturbation theory, with the ions held, on the structure from r²SCAN", "program": "dft", "known_error": "In our tests of HSE06 on 19 crystals without moments, the electronic permittivity was typically 2% from the measured one, and at worst 35% too low."}, "notes": ["The indices and the reflectance, at normal incidence, hold well below the gap and above the vibrations, and the polarisability is by Clausius and Mossotti's relation. A single permittivity is a mean over directions, and the single index and the reflectance follow from the mean electronic permittivity. The principal indices are listed lowest first, and the birefringence is their spread.", "Tensors have x along a and y in the plane of a and b, and a Born tensor is that of the atom at its site's listed position, with a row for each direction of the field. An element's sites are numbered in the structure's order.", "The structure's stability wasn't tested in HSE06.", "The remaining notes are on the crystal's structure and ground state.", "In our tests on compounds of Rh, Ir, Pd, Pt or Au with oxygen or a halogen, the gap in r²SCAN was typically 30 to 50% narrower than HSE06's, which may itself be too wide."], "caution": "Some of these results are doubtful; see the notes after them.", "values": {"electronic_permittivity": 6.14, "refractive_index": 2.48, "principal_refractive_indices": [2.442, 2.458, 2.535], "birefringence": 0.093, "reflectance_below_the_gap": 0.181, "electronic_polarisability_Å3_per_formula_unit": 8.34, "electronic_permittivity_tensor": [[6.43, 0, 0], [0, 5.96, 0], [0, 0, 6.04]], "born_charges_e": [{"site": "Lu", "mean": 3.95, "tensor": [[4.13, 0, 0.23], [0, 3.73, 0], [0.21, 0, 4.0]]}, {"site": "Rh", "mean": 2.35, "tensor": [[2.6, -0.27, -0.46], [-0.57, 2.35, -0.75], [0.39, 0.31, 2.08]]}, {"site": "O1", "mean": -2.05, "tensor": [[-1.4, 0, -0.48], [0, -3.1, 0], [-0.47, 0, -1.66]]}, {"site": "O2", "mean": -2.12, "tensor": [[-2.67, 0.15, 0.78], [0.06, -1.49, -0.06], [0.9, -0.21, -2.21]]}]}, "structure": {"cell": {"a": 5.687, "b": 7.514, "c": 5.176}, "sites": [["Lu", "4c", 0.0846, 0.25, 0.4688], ["Rh", "4a", 0, 0, 0], ["O", "4c", 0.4426, 0.25, 0.6414], ["O", "8d", 0.1883, 0.5655, 0.6754]], "relaxed_in": "r²SCAN", "starting_structure": "a calculated one from the Materials Project"}, "ground_state": {"method": "r²SCAN", "program": "dft", "energy_above_hull_meV_per_atom": 0, "magnetic_order": "none"}, "notes_on_the_results": {"notes": ["Where the gap without exact exchange is narrow or closed, as it is here, HSE06's electronic permittivity can be far off."]}, "run_times": {"this_property": ["HSE06 single point (20 atoms, 36 k-points): 31 s on 16 vCPUs (Intel Xeon).", "HSE06 DFPT permittivity and Born charges with their ground state (20 atoms, 36 k-points, further k-points of its own for the field's response): 3.3 min on 16 vCPUs (AMD EPYC).", "Together these used 61 vCPU-minutes."]}}